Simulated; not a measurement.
{"formula": "MoRhCu", "space_group": "Imm2", "property": "electric field gradients and quadrupole couplings", "method": {"name": "r²SCAN", "program": "dft", "known_error": "In our tests on 74 crystals, 83 quadrupole couplings of various elements lay typically 10% from the measured ones, and within 25% four times in five, though small ones can be far off."}, "notes": ["The gradients are for atoms at rest. Vzz is the tensor's principal value of largest size. A coupling is the size of eQVzz/h, for the isotope's tabulated quadrupole moment Q (Stone, IAEA, INDC(NDS)-0833, 2021)."], "caution": "Some of these results are doubtful; see the notes after them.", "structure": {"cell": {"a": 2.723, "b": 3.775, "c": 7.924}, "sites": [["Mo", "2a", 0, 0, 0], ["Rh", "2a", 0, 0, 0.3308], ["Cu", "2a", 0, 0, 0.6664]], "relaxed_in": "r²SCAN", "starting_structure": "a calculated one from the Alexandria database"}, "values": {"sites": {"Mo": {"Vzz_1e21_V_per_m2": 1.5, "asymmetry": 0.73, "isotope": "95Mo", "quadrupole_coupling_size_MHz": 0.798, "highest_NQR_line_MHz": 0.221}, "Rh": {"Vzz_1e21_V_per_m2": -5.25, "asymmetry": 0.12}, "Cu": {"Vzz_1e21_V_per_m2": 1.32, "asymmetry": 0.42, "Vzz_axis": "along c (along its bonds to Mo and Rh)", "isotope": "63Cu", "quadrupole_coupling_size_MHz": 7.03, "highest_NQR_line_MHz": 3.62}}}, "ground_state": {"method": "r²SCAN", "program": "dft", "energy_above_hull_meV_per_atom": 82, "magnetic_order": "none"}, "notes_on_the_results": {"notes": ["By Löwdin's projections, Cu's d orbitals hold 9.64 electrons, and dxy + dx²−y² − (dxz + dyz)/2 − dz² is +0.04, with z along the axis of Vzz. These counts move charge from anions to cations, so they compare only between sites with like neighbours, and to about 0.03 electron. A positive imbalance makes Vzz more positive, but uneven p orbitals, which aren't counted, often outweigh it.", "At Mo and Rh, a coarser mesh of k-points may change the gradient by up to a quarter, or by 0.04 × 10²¹ V/m² where it is small."]}, "run_times": {"this_property": ["r²SCAN single point with electric field gradients (3 atoms, 24,696 k-points): 29 s on 16 vCPUs (AMD EPYC).", "r²SCAN single point with electric field gradients (3 atoms, 10,240 k-points): 54 s on 4 vCPUs (AMD EPYC).", "r²SCAN single point (3 atoms, 5,488 k-points): 40 s on 4 vCPUs (AMD EPYC).", "Together these used 14 vCPU-minutes."]}}